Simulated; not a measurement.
{"formula": "Cu4O(PO4)2", "space_group": "P-1", "property": "magnetic ground state among collinear orders", "method": {"name": "r²SCAN", "program": "dft", "known_error": "On insulators without a U in our tests, it told rightly whether a magnet has a net moment or is an antiferromagnet in 124 of 135, missed measured ordered moments by 0.4 μB on average, and gave an order to 9 of 22 that really have none. Its competing phases and elements may have used one too. Put on one zero, their energies agreed within 0.13 meV per atom in nine of ten, but about one magnetic run in fifty ended in another state."}, "notes": ["The moments are spins alone, and a site's is that within a sphere whose radius is about 0.4 of its atom's shortest bond.", "A label such as Cu1 counts that element's sites, in the structure's order."], "caution": "Some of these results are doubtful; see the notes after them.", "values": {"magnetic_order": "antiferromagnetic", "kind_of_order_is_decided_in_this_method": true, "net_moment_μB_per_formula_unit": 0.0, "site_moments_μB": {"Cu1": [0.67, -0.67], "Cu2": [0.67, -0.67], "Cu3": [0.67, -0.67], "Cu4": [0.66, -0.66], "O1": [0.07, -0.07], "O2": [0.06, -0.06], "O3": [0.04, -0.04], "O4": [0.24, -0.24], "O5": [0.05, -0.05], "O7": [0.07, -0.07], "O9": [0.05, -0.05]}, "list_of_orders": [{"order": "the ground state's order (spins opposed in none of the Cu2–Cu2 pairs at 2.91 Å, all of the Cu2–Cu4 pairs at 2.93 Å, none of the Cu2–Cu3 pairs at 3.44 Å, all at 3.63 Å and none of the Cu1–Cu4 pairs at 3.85 Å)", "energy_meV_per_magnetic_atom": -15.0}, {"order": "spins opposed in none of the Cu2–Cu2 pairs at 2.91 Å, all of the Cu2–Cu4 pairs at 2.93 Å, all of the Cu2–Cu3 pairs at 3.44 Å, all at 3.63 Å and none of the Cu1–Cu4 pairs at 3.85 Å", "energy_meV_per_magnetic_atom": -14.8}, {"order": "spins opposed in all of the Cu2–Cu2 pairs at 2.91 Å, all of the Cu2–Cu4 pairs at 2.93 Å, none of the Cu2–Cu3 pairs at 3.44 Å, all at 3.63 Å and none of the Cu1–Cu4 pairs at 3.85 Å", "energy_meV_per_magnetic_atom": -14.3}, {"order": "parallel spins", "energy_meV_per_magnetic_atom": 0}]}, "structure": {"cell": {"a": 6.252, "b": 7.567, "c": 8.038, "alpha": 99.77, "beta": 112.16, "gamma": 97.9}, "sites": [["Cu", "2i", 0.0898, 0.3778, 0.2393], ["Cu", "2i", 0.1494, 0.8815, 0.5876], ["Cu", "2i", 0.3434, 0.8253, 0.0635], ["Cu", "2i", 0.3876, 0.6076, 0.7601], ["P", "2i", 0.1281, 0.239, 0.8481], ["P", "2i", 0.5003, 0.284, 0.5777], ["O", "2i", 0.0131, 0.0856, 0.6656], ["O", "2i", 0.0203, 0.7735, 0.0372], ["O", "2i", 0.1488, 0.4296, 0.8065], ["O", "2i", 0.2016, 0.776, 0.7971], ["O", "2i", 0.2476, 0.2925, 0.4628], ["O", "2i", 0.3488, 0.7199, 0.537], ["O", "2i", 0.3715, 0.2078, 0.9704], ["O", "2i", 0.383, 0.5312, 0.2641], ["O", "2i", 0.4914, 0.8756, 0.328]], "relaxed_in": "r²SCAN", "starting_structure": "a measured one from the Crystallography Open Database"}, "ground_state": {"method": "r²SCAN", "program": "dft", "energy_above_hull_meV_per_atom": 11}, "notes_on_the_results": {"notes": ["By their coarse meshes of k-points, the list's energies can be several meV off.", "Spins are parallel out to 2.91 Å, and opposed in all of the Cu2–Cu4 pairs at 2.95 Å and in none of the Cu1–Cu4 pairs at 3.00 Å. The pairs that O bridges at over 140° are Cu–O–Cu at 3.67 Å (145°), all opposed.", "This is the lowest state found from 53 collinear starts. The list's distances and energies, per Cu, are from rougher runs with fewer k-points, on the structure relaxed from parallel spins. With the two compared states relaxed and with the full k-points, this state lies 18.3 meV per Cu below parallel spins. The list leaves out further states, from −14.2 up.", "Without a U, the gap in r²SCAN of a compound with moments on an open d shell can be several times too narrow."]}}